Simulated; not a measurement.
{"formula": "NaInNpS4", "space_group": "Imma", "property": "magnetic ground state among collinear orders", "method": {"name": "r²SCAN+rVV10", "program": "dft", "known_error": "On compounds of Ce, Yb and the actinides in our tests, it told rightly whether a magnet has a net moment or is an antiferromagnet in 29 of 41, and gave moments to 30 of 43 that have no magnetic order."}, "notes": ["The moments are spins alone, and a site's is that within a sphere whose radius is about 0.4 of its atom's shortest bond.", "A label such as S1 counts that element's sites, in the structure's order.", "The values with spin–orbit coupling rest on a further run, with no atom moved and the spins started along c. All the others leave it out. A small change in an actinide's spin doesn't show that the coupling matters little.", "A partly filled 5f shell has several states in r²SCAN, and a calculation can end in one that is up to 0.1 eV per atom above the lowest, with another gap and another ranking of the magnetic orders.", "The moments on neptunium are the spins alone, without the orbital moment, which opposes the spin and is usually as large or larger. The real moments on neptunium, and their order, may be quite different, or they may vanish.", "The fillings of the 5f orbitals in these states weren't compared, so some of the difference between them may not be a coupling of the spins.", "r²SCAN puts the filled 5f levels of neptunium too high and the empty ones too low, so the real gap may be much wider than r²SCAN's."], "caution": "Some of these results are doubtful; see the notes after them.", "structure": {"cell": {"a": 7.712, "b": 8.261, "c": 11.079}, "sites": [["Na", "4e", 0, 0.25, 0.6422], ["In", "4c", 0.25, 0.25, 0.25], ["Np", "4a", 0, 0, 0], ["S", "8h", 0, 0.0365, 0.2447], ["S", "8i", 0.2265, 0.25, 0.0047]], "relaxed_in": "r²SCAN+rVV10", "starting_structure": "a calculated one from the Alexandria database"}, "values": {"magnetic_order": "antiferromagnetic", "kind_of_order_is_decided_in_this_method": true, "net_moment_μB_per_formula_unit": 0.0, "site_moments_μB": {"Np": [2.95, -2.95], "S1": [0.03, -0.03], "S2": [0.06, -0.06]}, "with_spin_orbit": {"sizes_of_spin_moments_μB": {"Np": 2.8}}, "without_it_on_the_same_k_points": {"sizes_of_spin_moments_μB": {"Np": 2.95}}, "list_of_orders": [{"order": "the ground state's order (spins opposed in none of the Np–Np pairs at 4.14 Å and half at 6.76 Å)", "energy_meV_per_magnetic_atom": -111}, {"order": "spins opposed in half of the Np–Np pairs at 4.14 Å and half at 6.76 Å", "energy_meV_per_magnetic_atom": -108}, {"order": "spins opposed in all of the Np–Np pairs at 4.14 Å and half at 6.76 Å", "energy_meV_per_magnetic_atom": -104}, {"order": "parallel spins", "energy_meV_per_magnetic_atom": 0}]}, "ground_state": {"method": "r²SCAN+rVV10", "program": "dft", "energy_above_hull_meV_per_atom": 87}, "notes_on_the_results": {"notes": ["By their coarse meshes of k-points, the list's energies can be several meV off.", "Spins are parallel out to 4.13 Å, and opposed in half of the Np–Np pairs at 6.75 Å and in all at 7.71 Å. The spins form alternating (101) layers, 6.3 Å apart.", "This is the lowest state found from eight collinear starts. The list's distances and energies, per Np, are from rougher runs with fewer k-points, on the structure relaxed from parallel spins. With the two compared states relaxed and with the full k-points, this state lies 112 meV per Np below parallel spins. The list leaves out further states, from +0.8 up."]}}